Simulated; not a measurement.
{"formula": "Ni7Pd", "space_group": "P-6m2", "property": "relaxed structure and formation energy", "method": {"name": "r²SCAN", "program": "dft", "known_error": "On magnetic metals in our tests, it missed measured formation enthalpies by 0.08 eV per atom and volumes by 2% on average. Its competing phases and elements may have used one too. Put on one zero, their energies agreed within 0.13 meV per atom in nine of ten, but about one magnetic run in fifty ended in another state."}, "notes": ["A learned potential took the relaxation's first steps, and DFT finished it. No distortion of lower symmetry was looked for, except any that an order of spins or orbitals brings, so the crystal may be unstable against one.", "The hull is built from a list of measured and predicted phases of these elements, in the same method. Most of those were relaxed by a learned potential and then loosely by DFT, which in a few left the potential's cell as it was.", "In our tests the cohesive energies of 22 transition metals missed by 0.4 eV per atom on average, and a compound carries its elements' errors in proportion.", "The states at the Fermi level are averaged over about 0.1 eV.", "A label such as Ni1 counts that element's sites, in the structure's order.", "The formation energy is relative to ferromagnetic fcc Ni and fcc Pd (ferromagnetic in r²SCAN, unlike the real metal; the moments lower that metal by about 10 meV per Pd atom).", "r²SCAN can give a metal moments that are too large, or that the real one lacks, and can choose the wrong order."], "caution": "Some of these results are doubtful; see the notes after them.", "values": {"formation_energy_eV_per_atom": 0.08, "energy_above_hull_meV_per_atom": 84, "cohesive_energy_eV_per_atom": 4.5, "band_gap_eV": 0.0, "states_at_fermi_level_per_eV_per_atom": 1.37, "unenhanced_sommerfeld_coefficient_mJ_per_K2_per_mol_of_atoms": 3.23, "density_g_per_cm3": 9.59, "volume_Å3_per_atom": 11.19, "magnetic_order": "ferromagnetic", "kind_of_order_is_decided_in_this_method": true, "net_moment_μB_per_formula_unit": 5.41, "dimensions_of_bonding": 3, "is_polar": false, "nearest_neighbours_Å": {"Ni–Ni": 2.43, "Ni–Pd": 2.49}, "neighbours": {"Ni1": "12 Ni (6 at 2.49 and 6 at 2.53 Å) [anticuboctahedron]", "Ni2": "10 Ni at 2.43 to 2.56 Å and 2 Pd at 2.55 Å [anticuboctahedron]", "Ni3": "10 Ni at 2.49 to 2.53 Å and 2 Pd at 2.49 Å [anticuboctahedron]", "Pd": "12 Ni (6 at 2.49 and 6 at 2.55 Å) [anticuboctahedron]"}, "lowest_mixture_of_other_formulas": [{"formula": "Ni", "share_of_atoms": 0.833}, {"formula": "NiPd3", "space_group": "P4/mmm", "share_of_atoms": 0.167, "formation_energy_eV_per_atom": -0.023, "structure_is_by_analogy": true}], "energy_above_that_mixture_meV_per_atom": 84}, "structure": {"cell": {"a": 4.989, "c": 4.154}, "sites": [["Ni", "1a", 0, 0, 0], ["Ni", "3j", 0.5042, 0.4958, 0], ["Ni", "3k", 0.833, 0.167, 0.5], ["Pd", "1d", "1/3", "2/3", 0.5]], "relaxed_in": "r²SCAN", "before_relaxation": {"source": "a calculated one from the Alexandria database", "space_group": "P-6m2", "cell": {"a": 5.084, "c": 4.138}, "sites": [["Ni", "1a", 0, 0, 0], ["Ni", "3j", 0.5051, 0.4949, 0], ["Ni", "3k", 0.8335, 0.1665, 0.5], ["Pd", "1d", "1/3", "2/3", 0.5]]}}, "notes_on_the_results": {"notes": ["Another structure of this formula, one from Alexandria in space group Fm-3m, lies 43 meV per atom below the crystal. That structure has a formation energy of 0.037 eV per atom and 11.2 Å³ per atom, and is listed with 8 atoms in its primitive cell. On its own mesh of k-points, that structure's gap is zero in r²SCAN."]}, "run_times": {"relaxation_and_ground_state": ["The learned potential PET-OMat, first guess at the structure, which DFT may not use (8 atoms): 8 s on 4 vCPUs (AMD EPYC).", "r²SCAN single point, 6 runs (8 atoms): from 10 s (640 k-points, light settings) to 57 s (1,200 k-points, spin-polarised) on 4 vCPUs (AMD EPYC), summing to 2.5 min.", "r²SCAN relaxation, 2 runs (8 atoms, spin-polarised): 18 s (576 k-points, 5 steps) and 29 s (1,200 k-points, 6 steps) on 16 vCPUs (AMD EPYC).", "r²SCAN relaxation (8 atoms, 576 k-points, 5 steps): 18 s on 4 vCPUs (AMD EPYC).", "r²SCAN single point, 3 runs (8 atoms, 640 k-points, spin-polarised, light settings): 97 s to 2.0 min each on 16 vCPUs (AMD EPYC), summing to 5.5 min.", "r²SCAN single point, 4 runs (8 atoms, 640 k-points, spin-polarised, light settings): 75 s to 4.7 min each on 4 vCPUs (AMD EPYC), summing to 11 min.", "r²SCAN single point, with its SCF unconverged (8 atoms, 640 k-points, spin-polarised, light settings): 8.4 min on 4 vCPUs (AMD EPYC).", "r²SCAN single point with band energies (8 atoms, 1,200 k-points, bands at 209 k-points, spin-polarised): 27 s on 16 vCPUs (AMD EPYC).", "Together these used 3.3 vCPU-hours."]}}